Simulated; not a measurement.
{"formula": "Ca2AuSn", "space_group": "P4/mmm", "property": "Mössbauer parameters", "of": {"nucleus": "197Au"}, "method": {"name": "r²SCAN", "program": "dft", "known_error": "Those of linear gold(I) were 11 to 38% too small, and those of square-planar gold(III) up to 1.9 mm/s off, most of all where the measured one is near zero."}, "notes": ["Spin–orbit coupling is left out, which can move the gradients at and beside Au and Sn. In our tests it moved some heavy elements' by next to nothing, and Bi's in Bi₂Se₃ by over half.", "The line was fitted to shifts from −1.47 to +2.45 mm/s, so one outside that range may be further off."], "caution": "The crystal's structure or ground state is in some doubt; see the notes after the results.", "values": {"sites": {"Au": {"isomer_shift_mm_per_s": null, "quadrupole_splitting_mm_per_s": 1.13, "Vzz_1e21_V_per_m2": 10.6, "asymmetry": 0, "Vzz_axis": "along c"}}}, "structure": {"cell": {"a": 3.586, "c": 8.003}, "sites": [["Ca", "2g", 0, 0, 0.2268], ["Au", "1c", 0.5, 0.5, 0], ["Sn", "1d", 0.5, 0.5, 0.5]], "relaxed_in": "r²SCAN", "starting_structure": "a calculated one from the Alexandria database"}, "ground_state": {"method": "r²SCAN", "program": "dft", "energy_above_hull_meV_per_atom": 34, "magnetic_order": "none"}, "notes_on_the_results": {"notes": ["The parameters are for atoms at rest. Velocities are for the γ ray of 77.3 keV. The splitting has the sign of eQVzz, for the ground level's tabulated quadrupole moment Q of +547 mb (Stone, IAEA, INDC(NDS)-0833, 2021).", "At Au the isomer shift comes out as +6.67 mm/s.", "By Löwdin's projections in the DFT code, Au's d orbitals hold 9.70 electrons, and dxy + dx²−y² − (dxz + dyz)/2 − dz² is −0.01, with z along the axis of Vzz. These counts move charge from anions to cations, so they compare only between sites with like neighbours, and to about 0.03 electron. A positive imbalance makes Vzz more positive, but uneven p orbitals, which aren't counted, often outweigh it.", "The isomer shift is against a source in Pt, from the density at the nucleus by a straight line that is fitted to the measured shifts of 12 sites. It misses those by nearly a fifth of their range, so the shift isn't given as a value.", "The remaining notes are on the crystal's structure and ground state.", "Learned potentials relaxed some other structures of this formula and put them higher, and DFT didn't calculate them, so one may still be lower."]}, "run_times": {"this_property": ["r²SCAN single point with electric field gradients (4 atoms, 9,680 k-points): 63 s on 4 vCPUs (Intel Xeon).", "r²SCAN single point with electric field gradients on a coarser k-mesh as a check (4 atoms, 3,584 k-points): 56 s on 4 vCPUs (Intel Xeon).", "r²SCAN single point (4 atoms, 1,944 k-points): 20 s on 4 vCPUs (AMD EPYC).", "Together these used 9.3 vCPU-minutes."]}}